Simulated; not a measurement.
{"conductor": "Nb (bcc)", "boundary": "Σ37 (750)[001] symmetric tilt boundary", "disorientation_deg": 18.9, "series": ["The resistance of grain boundaries in Nb (bcc): symmetric tilt about [001]", "The resistance of the Σ37 (750)[001] symmetric tilt boundary in cubic conductors"], "method": "Landauer transmission at zero bias between two semi-infinite perfect crystals, from plane-wave PAW DFT in our DFT code, in r²SCAN, PBEsol and LAK (the meta-GGA of Lebeda, Aschebrock and Kümmel), all on one structure. The junction's potential comes from a slab of 144 atoms, with about 15 Å or more of each crystal, k-points that span 38 Å or more, a Gaussian smearing of 0.1 eV and no search for lower electronic states. Each crystal's potential comes from a bulk run of its own. The plane waves fade out smoothly around 330 eV in r²SCAN, 300 eV in PBEsol and 570 eV in LAK. The conductance per area, G, is averaged over the electrons' energies at 300 K, with the atoms at rest, and is summed over 605 inequivalent k-points in r²SCAN, which the program refined. With G₁ and G₂ the perfect crystals' ballistic conductances, the specific resistance is 1/G − (1/G₁ + 1/G₂)/2, a formula that takes the arriving electrons' directions to be randomised. 1 fΩ m² is 10⁻¹⁵ Ω m². In r²SCAN, PBEsol and LAK we left out the program's second self-consistent run, at 300 K and on refined k-points.", "structure_found_by": "The clean boundary is flat, ordered and at 0 K. 1,180 trials on interatomic potentials, ranked by the learned potential PET-MAD, proposed its forms. r²SCAN relaxed the best in a periodic bicrystal, whose boundaries are about 13 Å apart, and this is the lowest that ended soundly, or the simplest that ties with it. It was then set between two perfect crystals at r²SCAN's lattice, which were held at the offset of that bicrystal's grains, and r²SCAN relaxed the 25 Å between them again, in a slab with about 7 Å or more of each.", "tests": "On 15 ordered grain boundaries in 11 conductors, 25 Å of each crystal in the slab changed the resistance by at most 0.5%. Relaxing a region about 10 Å thicker around each of those boundaries changed its resistance by at most 2%. As a second code, SIESTA with TBtrans repeated 200 of our smaller ordered boundaries in PBEsol, on the same structures and by the same formula. Of those, 95 had a guest, and 183 were drawn at random. It gave no result on 2 more. Our DFT code's whole resistance differed from SIESTA's by a median 1.3%, and by at most 20%.", "lab_check": "This method missed its lab check. As a share of what measured polycrystals show for each boundary crossed, which is itself uncertain by up to twofold, the median resistance of clean coincidence boundaries was about 90% in Al, 20% in Cu and 20% in Ni. Against less certain measurements it was about 50% in Au and 80% in Mo. Aluminium's coherent twin resisted 9 times as much as in its one measurement, in each of two programs. Earlier studies by this method missed too, as real boundaries in bulk metals resisted more than the calculated ones.", "results": {"r²SCAN": {"specific_resistance_fOhm_m2": 0.484, "conductance_per_fOhm_m2": 0.9851, "perfect_crystal's_ballistic_conductance_per_fOhm_m2": 1.88, "percent_of_channels_reflected": 47.7, "program's_estimate_of_the_k_sum's_error_in_the_conductance_percent": 0.8}, "PBEsol": {"specific_resistance_fOhm_m2": 0.474, "conductance_per_fOhm_m2": 1.0, "perfect_crystal's_ballistic_conductance_per_fOhm_m2": 1.9, "percent_of_channels_reflected": 47.4, "program's_estimate_of_the_k_sum's_error_in_the_conductance_percent": 0.8}, "LAK": {"specific_resistance_fOhm_m2": 0.497, "conductance_per_fOhm_m2": 0.9645, "perfect_crystal's_ballistic_conductance_per_fOhm_m2": 1.85, "percent_of_channels_reflected": 48.0, "program's_estimate_of_the_k_sum's_error_in_the_conductance_percent": 0.9}}, "range_across_methods_as_percent_of_their_mean": 4.8, "resistivity_that_one_such_boundary_across_a_line_every_10_nm_would_add_uOhm_cm": {"r²SCAN": 4.84, "PBEsol": 4.74, "LAK": 4.97}, "copper_calculated_likewise": {"boundary": "Σ5 (210)[001] symmetric tilt boundary", "specific_resistance_fOhm_m2": {"r²SCAN": 0.142, "PBEsol": 0.14, "LAK": 0.146}, "this_boundary's_over_that": {"r²SCAN": 3.4, "PBEsol": 3.4, "LAK": 3.4}}, "the_boundary": {"about": "In r²SCAN, for the clean boundary in the periodic bicrystal. A bond joins atoms within 3.99 Å. An atom is disturbed if its neighbours lie, as a root mean square, over a tenth of the shortest bond from their places in either grain.", "lattice_constants_A": [3.303, 3.303, 3.303], "energy_J_m2": 0.802, "excess_volume_A3_per_A2": 0.15, "repeat's_area_A2": 46.9, "the_boundary's_plane_is": "a glide plane", "disturbed_atoms_per_nm2": 29.8, "net_bonds_missing_per_nm2": 0.0, "shortest_distances_A": {"bicrystal": {"Nb–Nb": 2.57}, "bulk": {"Nb–Nb": 2.86}}}, "its_electrons": {"method": "r²SCAN", "percent_reflected_at_0.15_eV_below_the_Fermi_level_at_it_and_0.15_eV_above": [49, 48, 48], "least_and_most_Bader_charge_e": {"between_the_crystals": {"Nb": [-0.11, 0.09]}, "in_the_lower_crystal": {"Nb": -0.01}}}, "structure": {"repeat_in_the_plane_A": [[3.3034, 0.0, 0.0], [1.6517, 14.2086, 0.0]], "lower_crystal": {"fills_the_heights_below_A": 0.076, "vectors_A": [[3.3034, 0.0, 0.0], [1.6517, 14.2086, 0.0], [1.6517, 2.3041, 0.384]], "atoms_A": [["Nb", 2.065, 3.552, 6.412]]}, "atoms_between_A": [["Nb", 3.708, 9.324, 0.265], ["Nb", 2.049, 11.625, 0.653], ["Nb", 3.704, 13.924, 1.043], ["Nb", 0.418, 2.02, 1.419], ["Nb", 2.085, 4.318, 1.8], ["Nb", 3.735, 6.616, 2.182], ["Nb", 2.064, 8.927, 2.56], ["Nb", 3.694, 11.235, 2.952], ["Nb", 2.04, 13.55, 3.351], ["Nb", 2.058, 1.643, 3.733], ["Nb", 3.738, 3.927, 4.106], ["Nb", 2.103, 6.234, 4.49], ["Nb", 3.752, 8.537, 4.862], ["Nb", 2.078, 10.83, 5.238], ["Nb", 3.695, 13.169, 5.644], ["Nb", 0.367, 1.273, 6.058], ["Nb", 2.038, 3.537, 6.426], ["Nb", 3.749, 5.859, 6.8], ["Nb", 2.158, 8.154, 7.185], ["Nb", 3.81, 10.423, 7.532], ["Nb", 2.074, 12.79, 7.883], ["Nb", 1.946, 0.895, 8.408], ["Nb", 3.591, 3.13, 8.757], ["Nb", 2.058, 5.495, 9.044], ["Nb", 3.898, 7.822, 9.57], ["Nb", 2.285, 10.049, 9.875], ["Nb", 3.83, 12.406, 10.051], ["Nb", 0.149, 0.56, 10.861], ["Nb", 1.797, 2.802, 11.113], ["Nb", 3.581, 5.161, 11.214], ["Nb", 2.397, 7.567, 12.071], ["Nb", 4.102, 9.819, 12.202], ["Nb", 2.453, 12.218, 12.237], ["Nb", 1.627, 5.113, 13.41], ["Nb", 3.277, 2.714, 13.445], ["Nb", 1.571, 0.463, 13.577], ["Nb", 4.407, 12.266, 14.433], ["Nb", 2.623, 9.906, 14.534], ["Nb", 0.975, 7.664, 14.786], ["Nb", 3.004, 5.302, 15.596], ["Nb", 1.459, 2.944, 15.773], ["Nb", 3.072, 0.718, 16.078], ["Nb", 2.883, 12.6, 16.603], ["Nb", 4.417, 10.234, 16.89], ["Nb", 2.772, 7.999, 17.24], ["Nb", 1.248, 5.686, 17.764], ["Nb", 2.984, 3.319, 18.115], ["Nb", 1.332, 1.05, 18.462], ["Nb", 4.575, 12.964, 18.847], ["Nb", 2.864, 10.641, 19.222], ["Nb", 1.193, 8.378, 19.589], ["Nb", 2.87, 6.065, 20.003], ["Nb", 1.252, 3.725, 20.41], ["Nb", 2.926, 1.432, 20.785], ["Nb", 2.929, 13.338, 21.157], ["Nb", 4.564, 11.031, 21.541], ["Nb", 2.884, 8.747, 21.914], ["Nb", 1.214, 6.446, 22.296], ["Nb", 2.869, 4.13, 22.696], ["Nb", 1.238, 1.822, 23.087], ["Nb", 4.561, 13.72, 23.466], ["Nb", 2.911, 11.422, 23.847], ["Nb", 1.244, 9.124, 24.228], ["Nb", 2.878, 6.82, 24.605], ["Nb", 1.223, 4.521, 24.994], ["Nb", 2.883, 2.22, 25.382]], "upper_crystal": {"fills_the_heights_above_A": 25.572, "vectors_A": [[-3.3034, 0.0, 0.0], [-1.6517, -14.2086, 0.0], [-1.6517, -2.3041, 0.384]], "atoms_A": [["Nb", 2.89, 10.656, 19.236]]}}, "run_times": ["r²SCAN relaxation between two leads, in our DFT code (102 atoms): 510 s on 32 vCPUs (Intel Xeon).", "r²SCAN transmission in our DFT code (144 atoms): 144 s on one H100.", "PBEsol transmission in our DFT code (144 atoms): 141 s on one H100.", "LAK transmission in our DFT code (144 atoms): 158 s on one H100."]}